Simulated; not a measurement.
{"material": "Hf0.5Zr0.5O2 with Al on 6.25% of the cation sites, Ti on 3.12% of the cation sites and compensating vacancies on 1.56% of the O sites, stress-free", "series": ["Hf0.5Zr0.5O2 with 2 Al on cation sites, 1 X on cation sites and 1 anion vacancy, in a cell of 32 formula units, stress-free: the element X changes", "Fluorite oxides with 2 Al on cation sites, 1 Ti on cation sites and 1 anion vacancy, in a cell of 32 formula units, stress-free: the host changes", "Hf0.5Zr0.5O2 with 2 X on cation sites, 1 Ti on cation sites and 1 anion vacancy, in a cell of 32 formula units, stress-free: the element X changes", "Hf0.5Zr0.5O2 with 2n Al on cation sites, n Ti on cation sites and n anion vacancies, in a cell of 32 formula units, stress-free: the number n changes"], "method": "Plane-wave PAW DFT in our DFT code, with static nuclei, in a neutral periodic cell of 32 formula units, Zr15Hf14Al2TiO63. Structures were searched with the learned potential PET-MAD, which also proposed the steps, and relaxed on r²SCAN+rVV10's forces at the k-point (¼, ¼, ¼). Values in r²SCAN, PBEsol and LDA are each relaxed again in that functional, on its own lattice, and HSE06's are single points on the r²SCAN+rVV10 structures. Energies, gaps and charges are taken on four k-points that include Γ, after a search for lower electronic states, which also tries spin in the main method, and in the others if the gap is narrow. A gap is between the last filled and the first empty level there, a defect's included. The smooth cutoff is centred at 570 eV, or 510 eV in HSE06. The cell's edges are free and its angles held, but for the monoclinic phase's own. The polar phase's long axis is a, its polar and spacer layers alternate along b, and its polar axis is c. Space groups are those of the pure oxides. Each phase was tested for a plateau by relaxing its atoms further, towards 0.001 eV/Å, and then its cell if they moved, and any fall of over 0.5 meV per formula unit was kept. The cations are in one fixed quasi-random arrangement. Coordinations are Hoppe's effective ones, with their weighted bond lengths. PET-MAD tried each compensating vacancy or guest anion on each site in turn, separately in each stress-free phase. The search for the tetragonal phase leans against forms in which Hf and Zr lose their eighth bond, and of two searches for a sevenfold phase, one that keeps it whole is preferred to one that half collapses. Two cells' levels are lined up by the mean electrostatic potential at their O atoms. There is no vibrational, surface or interface energy.", "known_errors": ["The checks against measurements give mean differences, for r²SCAN+rVV10 unless another method is named. Our marks were set beforehand. A value's is in brackets, and changes between compositions or stresses have to be within 50% of their size, with 80% going the right way.", "The polar phase's lattice constants, against measured ones of HfO2 with Ce, Y or Zr and of ZrO2: 0.6% off on 16 values (mark 1%). This met our marks.", "The HSE06 gap, against a film of Hf0.5Zr0.5O2: 6% too high on 1 value (mark 10%). This met our marks.", "The tetragonal phase's energy over the monoclinic's at 0 K, against the heats of that change in hot HfO2 and ZrO2: 28% too high on 2 values (mark 30%); the change is 98% off. This missed our marks.", "Whether the dopants with which one lab found a high remanent polarisation (Y, La, Sr, Ba, Nd, Sm and Er) favour polar over monoclinic HfO2, at 6.25%, more than those with a low one (Al, Ga, In, Mg, Co and Ni): 42 of 42 pairs go the right way. This met our marks. The order within either group wasn't tested.", "Which way HfO2's phases move with more Y, Sr, Ba, Mg or Ce, against experiment: 5 of 6 go the right way. This met our marks. The wrong one is Mg's.", "Other dopants weren't checked, nor the effects of vacancies or strain.", "VASP's r²SCAN+rVV10 differs by 6% on 23 energies (of 36 meV per formula unit on average).", "In undoped crystals, on 33 energies (of 47 meV per formula unit on average), the differences from the RPA are 6% for r²SCAN+rVV10, 33% for r²SCAN, 13% for PBEsol, 35% for LDA and 50% for HSE06.", "A doped cell's stress-free phases are searched twice, the second time harder. So a lower form may remain.", "Another quasi-random arrangement of the dopants changed 84 energies between phases by 24% on average, and 28 meV per formula unit at most."], "doubts": ["Some of these results are doubtful; see the notes after them."], "energy_over_the_polar_phase_meV_per_formula_unit": {"monoclinic (P2₁/c)": {"r²SCAN+rVV10": -29.3, "r²SCAN": -46.0, "PBEsol": -46.2, "LDA": -33.2, "HSE06": -58.8, "methods_agree_on_the_sign": "yes"}, "antipolar orthorhombic (Pbca)": {"r²SCAN+rVV10": -3.2, "r²SCAN": 3.5, "PBEsol": -2.1, "LDA": -5.1, "HSE06": 8.7, "methods_agree_on_the_sign": "no"}, "tetragonal (P4₂/nmc)": {"r²SCAN+rVV10": -11.0, "r²SCAN": -11.6, "PBEsol": -8.5, "LDA": -13.2, "HSE06": -14.4, "methods_agree_on_the_sign": "yes"}}, "lowest_of_these": {"r²SCAN+rVV10": "monoclinic", "r²SCAN": "monoclinic", "PBEsol": "monoclinic", "LDA": "monoclinic", "HSE06": "monoclinic"}, "r²SCAN+rVV10_over_the_polar_phase_in_two_other_quasi_random_arrangements_searched_once_meV_per_formula_unit": [{"monoclinic": -34.2, "antipolar": -11.9, "tetragonal": 1.8}, {"monoclinic": -33.0, "antipolar": -9.0, "tetragonal": -9.9}], "changes": {"from": "Hf0.5Zr0.5O2, stress-free", "the monoclinic (P2₁/c) phase's energy over the polar phase's, in meV per formula unit": {"r²SCAN+rVV10": 9.6, "r²SCAN": 9.7, "PBEsol": 10.2, "LDA": 11.0, "HSE06": 6.8, "methods_agree_on_the_sign": "yes"}, "the antipolar orthorhombic (Pbca) phase's energy over the polar phase's, in meV per formula unit": {"r²SCAN+rVV10": 13.6, "r²SCAN": 16.5, "PBEsol": 11.9, "LDA": 10.8, "HSE06": 19.2, "methods_agree_on_the_sign": "yes"}, "the tetragonal (P4₂/nmc) phase's energy over the polar phase's, in meV per formula unit": {"r²SCAN+rVV10": -64.9, "r²SCAN": -68.0, "PBEsol": -59.0, "LDA": -52.4, "HSE06": -68.6, "methods_agree_on_the_sign": "yes"}, "the polar phase's gap, in eV": {"r²SCAN+rVV10": -0.87, "r²SCAN": -0.88, "PBEsol": -0.73, "LDA": -0.74, "HSE06": -0.72, "methods_agree_on_the_sign": "yes"}, "the polar phase's last filled and first empty levels, in eV": {"HSE06": [0.02, -0.7]}}, "phases": {"polar orthorhombic (Pca2₁)": {"search": "PET-MAD relaxed 91 starts, of which 91 kept this phase, and r²SCAN+rVV10 refined 18.", "r²SCAN+rVV10": {"a_b_c_A": [5.245, 5.007, 5.049], "volume_per_cation_site_A3": 33.14, "by_element": {"Al": {"coordination": 5.0, "bond_A": 1.905, "bader_charge_e": 2.59}, "Hf": {"coordination": 6.6, "bond_A": 2.124, "bader_charge_e": 2.73}, "Zr": {"coordination": 6.5, "bond_A": 2.133, "bader_charge_e": 2.69}, "Ti": {"coordination": 5.5, "bond_A": 1.949, "bader_charge_e": 2.35}, "O": {"coordination": 3.2, "bond_A": 2.105, "bader_charge_e": -1.36}}, "mean_anion_shifts_from_fluorite_A": {"tetragonal_along_a": 0.361, "polar_along_c": 0.228, "antipolar_along_c": 0.245}, "rms_shift_from_the_pure_phase_A": 0.18}, "r²SCAN": {"a_b_c_A": [5.268, 5.017, 5.063]}, "PBEsol": {"a_b_c_A": [5.233, 5.002, 5.042]}, "LDA": {"a_b_c_A": [5.182, 4.966, 5.001]}, "gap_eV": {"r²SCAN+rVV10": 3.71, "r²SCAN": 3.7, "PBEsol": 3.3, "LDA": 3.31, "HSE06": 5.0}, "lowest_sites_found": [{"what": "anion vacancy", "bonded_sites": ["Al", "Zr", "Zr"], "nearest_dopant_A": 2.1}]}, "monoclinic (P2₁/c)": {"search": "PET-MAD relaxed 91 starts, of which 91 kept this phase, and r²SCAN+rVV10 refined 16.", "r²SCAN+rVV10": {"a_b_c_A": [5.307, 5.107, 5.137], "angles_deg": [90.0, 90.0, 99.2], "volume_per_cation_site_A3": 34.36, "by_element": {"Al": {"coordination": 5.3, "bond_A": 1.923, "bader_charge_e": 2.59}, "Hf": {"coordination": 6.6, "bond_A": 2.118, "bader_charge_e": 2.72}, "Zr": {"coordination": 6.5, "bond_A": 2.127, "bader_charge_e": 2.68}, "Ti": {"coordination": 5.0, "bond_A": 1.95, "bader_charge_e": 2.35}, "O": {"coordination": 3.3, "bond_A": 2.103, "bader_charge_e": -1.36}}}, "r²SCAN": {"a_b_c_A": [5.325, 5.122, 5.145], "angles_deg": [90.0, 90.0, 99.2]}, "PBEsol": {"a_b_c_A": [5.288, 5.101, 5.146], "angles_deg": [90.0, 90.0, 99.5]}, "LDA": {"a_b_c_A": [5.231, 5.055, 5.114], "angles_deg": [90.0, 90.0, 99.5]}, "gap_eV": {"r²SCAN+rVV10": 3.72, "r²SCAN": 3.75, "PBEsol": 3.3, "LDA": 3.28, "HSE06": 4.95}, "last_filled_and_first_empty_levels'_shifts_from_the_polar_phase_eV": {"HSE06": [0.1, 0.05]}, "lowest_sites_found": [{"what": "anion vacancy", "bonded_sites": ["Al", "Hf", "Hf"], "nearest_dopant_A": 2.1}]}, "antipolar orthorhombic (Pbca)": {"search": "PET-MAD relaxed 91 starts, of which 91 kept this phase, and r²SCAN+rVV10 refined 10.", "r²SCAN+rVV10": {"a_b_c_A": [5.206, 4.992, 5.032], "volume_per_cation_site_A3": 32.69, "by_element": {"Al": {"coordination": 5.7, "bond_A": 1.969, "bader_charge_e": 2.6}, "Hf": {"coordination": 6.7, "bond_A": 2.126, "bader_charge_e": 2.73}, "Zr": {"coordination": 6.7, "bond_A": 2.142, "bader_charge_e": 2.69}, "Ti": {"coordination": 5.2, "bond_A": 1.961, "bader_charge_e": 2.31}, "O": {"coordination": 3.4, "bond_A": 2.114, "bader_charge_e": -1.36}}}, "r²SCAN": {"a_b_c_A": [5.217, 5.005, 5.047]}, "PBEsol": {"a_b_c_A": [5.201, 4.987, 5.026]}, "LDA": {"a_b_c_A": [5.161, 4.947, 4.983]}, "gap_eV": {"r²SCAN+rVV10": 3.46, "r²SCAN": 3.46, "PBEsol": 3.12, "LDA": 3.13, "HSE06": 4.67}, "last_filled_and_first_empty_levels'_shifts_from_the_polar_phase_eV": {"HSE06": [-0.02, -0.35]}, "lowest_sites_found": [{"what": "anion vacancy", "bonded_sites": ["Al", "Hf", "Hf", "Ti"], "nearest_dopant_A": 2.2}]}, "tetragonal (P4₂/nmc)": {"search": "PET-MAD relaxed 99 starts, of which 99 kept this phase, and r²SCAN+rVV10 refined 18.", "r²SCAN+rVV10": {"a_b_c_A": [5.194, 5.052, 5.059], "volume_per_cation_site_A3": 33.18, "by_element": {"Al": {"coordination": 4.0, "bond_A": 1.791, "bader_charge_e": 2.58}, "Hf": {"coordination": 6.5, "bond_A": 2.129, "bader_charge_e": 2.73}, "Zr": {"coordination": 6.6, "bond_A": 2.143, "bader_charge_e": 2.69}, "Ti": {"coordination": 5.2, "bond_A": 1.931, "bader_charge_e": 2.35}, "O": {"coordination": 3.2, "bond_A": 2.1, "bader_charge_e": -1.37}}, "rms_shift_from_the_pure_phase_A": 0.32, "share_of_Hf_and_Zr_with_eight_bonds_of_those_that_vacancies_allow": 0.47}, "r²SCAN": {"a_b_c_A": [5.218, 5.063, 5.069]}, "PBEsol": {"a_b_c_A": [5.179, 5.046, 5.054]}, "LDA": {"a_b_c_A": [5.123, 5.007, 5.017]}, "gap_eV": {"r²SCAN+rVV10": 3.56, "r²SCAN": 3.58, "PBEsol": 3.15, "LDA": 3.13, "HSE06": 4.87}, "last_filled_and_first_empty_levels'_shifts_from_the_polar_phase_eV": {"HSE06": [-0.05, -0.18]}, "lowest_sites_found": [{"what": "anion vacancy", "bonded_sites": ["Al", "Hf", "Hf", "Zr"], "nearest_dopant_A": 2.1}]}, "non-polar orthorhombic (Pbcn)": {"search": "PET-MAD relaxed 163 starts, of which 98 kept this phase, and r²SCAN+rVV10 refined 9.", "not_found": "In r²SCAN+rVV10 it relaxed to a structure nearer to the tetragonal phase. It ended 0.34 Å rms from the pure tetragonal phase, with 0 atoms over 0.7 Å from its sites, and 12% of the way to the polar phase. That end lies at +4.8 meV per formula unit from the polar phase."}}, "r²SCAN+rVV10_structure_of_the_polar_phase": {"cell_A": [[10.489, 0.0, 0.0], [0.0, 10.013, 0.0], [0.0, 0.0, 10.098]], "fractional_positions": {"Al": "0.9944 0.0045 0.0052; 0.5328 0.4956 0.5138", "Hf": "0.0164 0.0085 0.5001; 0.9869 0.2313 0.7585; 0.0084 0.5071 0.5030; 0.9910 0.7517 0.2464; 0.2688 0.2486 0.5016; 0.2608 0.7341 0.4845; 0.4854 0.2572 0.2607; 0.4845 0.2463 0.7522; 0.5255 0.5110 0.9929; 0.4879 0.7383 0.2510; 0.7299 0.0082 0.7516; 0.7646 0.2413 0.0005; 0.7671 0.2408 0.5018; 0.7701 0.7463 0.9991", "Zr": "0.9850 0.2401 0.2475; 0.0179 0.5117 0.0014; 0.9835 0.7474 0.7489; 0.2349 0.0133 0.2441; 0.2462 0.0069 0.7444; 0.2646 0.2516 0.0084; 0.2347 0.5085 0.7412; 0.2747 0.7308 0.0055; 0.5062 0.0086 0.0026; 0.5136 0.0076 0.4953; 0.4807 0.7337 0.7303; 0.7343 0.0109 0.2446; 0.7331 0.5069 0.2560; 0.7381 0.5078 0.7467; 0.7599 0.7424 0.4979", "Ti": "0.2180 0.5008 0.2625", "O": "0.1395 0.1570 0.1346; 0.1146 0.1446 0.3820; 0.1400 0.1464 0.6326; 0.1033 0.0909 0.8875; 0.0657 0.4123 0.1812; 0.1794 0.4119 0.4276; 0.0657 0.4051 0.6792; 0.1821 0.4104 0.9213; 0.1469 0.6360 0.1336; 0.1006 0.6383 0.3763; 0.1346 0.6425 0.6220; 0.1213 0.6596 0.8790; 0.0777 0.9059 0.1371; 0.1718 0.8988 0.4047; 0.0766 0.9063 0.6730; 0.3888 0.1241 0.1298; 0.3634 0.1149 0.3772; 0.3862 0.1064 0.6273; 0.3541 0.1207 0.8772; 0.3153 0.3640 0.1866; 0.4354 0.3563 0.4369; 0.3175 0.3403 0.6796; 0.4345 0.3476 0.9296; 0.4051 0.6249 0.1027; 0.3370 0.6206 0.3362; 0.3920 0.5986 0.5949; 0.3706 0.6068 0.8603; 0.3278 0.8577 0.1586; 0.4253 0.8446 0.4175; 0.3170 0.8385 0.6569; 0.3883 0.8683 0.8979; 0.6356 0.1460 0.1246; 0.6149 0.1468 0.3754; 0.6351 0.1440 0.6267; 0.6060 0.1422 0.8770; 0.5688 0.4115 0.1720; 0.6794 0.4077 0.4367; 0.5676 0.4106 0.6791; 0.6894 0.4105 0.9256; 0.6465 0.6459 0.1271; 0.5966 0.6284 0.3795; 0.6344 0.6372 0.6204; 0.6173 0.6514 0.8717; 0.5689 0.9073 0.1719; 0.6759 0.9048 0.4183; 0.5679 0.9048 0.6702; 0.6716 0.9071 0.9267; 0.8908 0.1020 0.1154; 0.8649 0.1065 0.3733; 0.8879 0.1036 0.6250; 0.8527 0.1135 0.8706; 0.8167 0.3393 0.1785; 0.9289 0.3429 0.4260; 0.8226 0.3378 0.6803; 0.9406 0.3371 0.9337; 0.8946 0.6148 0.1262; 0.8586 0.6115 0.3759; 0.8838 0.6082 0.6258; 0.8694 0.6100 0.8766; 0.8231 0.8460 0.1745; 0.9294 0.8472 0.4224; 0.8168 0.8438 0.6748; 0.9322 0.8576 0.9224"}}, "notes_on_the_results": {"doubts": ["The cell that is listed as tetragonal is so only on average. It has distorted with the cell's own period, and only 47% of the Hf and Zr that could have eight bonds keep them. An undistorted tetragonal phase would lie higher."]}, "run_times": ["one phase's search with PET-MAD, and its r²SCAN+rVV10 relaxations in our DFT code, 20 runs (95 atoms): 475 to 2,863 s each on 8 vCPUs (AMD EPYC, AMD EPYC 9755, Intel Xeon, Intel Xeon 6975P-C).", "tighter r²SCAN+rVV10 relaxations of the phases in our DFT code, 12 runs (95 atoms): 66 to 105 s each on 8 vCPUs (AMD EPYC 9755, Intel Xeon 6975P-C).", "r²SCAN+rVV10 single points in our DFT code, with a search for lower electronic states and Bader charges (95 atoms): 1,616 s on 8 vCPUs (AMD EPYC 9755).", "the phases, bands and saddle relaxed again in r²SCAN, in our DFT code, with steps from PET-MAD (95 atoms): 2,591 s on 8 vCPUs (AMD EPYC 9755).", "tighter r²SCAN relaxations of the phases in our DFT code (95 atoms): 286 s on 8 vCPUs (AMD EPYC 9755).", "r²SCAN single points in our DFT code, with a search for lower electronic states (95 atoms): 728 s on 8 vCPUs (AMD EPYC 9755).", "the phases, bands and saddle relaxed again in PBEsol, in our DFT code, with steps from PET-MAD (95 atoms): 2,718 s on 8 vCPUs (Intel Xeon Platinum 8488C).", "tighter PBEsol relaxations of the phases in our DFT code (95 atoms): 410 s on 8 vCPUs (Intel Xeon Platinum 8488C).", "PBEsol single points in our DFT code, with a search for lower electronic states (95 atoms): 269 s on 8 vCPUs (AMD EPYC 9755).", "the phases, bands and saddle relaxed again in LDA, in our DFT code, with steps from PET-MAD (95 atoms): 1,453 s on 8 vCPUs (AMD EPYC 9755).", "tighter LDA relaxations of the phases in our DFT code (95 atoms): 176 s on 8 vCPUs (AMD EPYC 9755).", "LDA single points in our DFT code, with a search for lower electronic states (95 atoms): 255 s on 8 vCPUs (Intel Xeon Platinum 8488C).", "HSE06 single points in our DFT code, with a search for lower electronic states, 2 runs (95 atoms): 14 to 65 s each on one H100.", "r²SCAN+rVV10 single points in our DFT code, with a search for lower electronic states, 2 runs (95 atoms): 237 to 284 s each on 8 vCPUs (AMD EPYC 9755)."]}